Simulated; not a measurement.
{"formula": "CeIr2B2", "space_group": "Fddd", "property": "Mössbauer parameters", "of": {"nucleus": "193Ir"}, "method": {"name": "r²SCAN", "program": "dft", "known_error": "These runs use the DFT code's usual PAW data, as the ground state did."}, "notes": ["The hyperfine field rests on the calculated magnetic order, leaves out its orbital and dipolar parts, which can be as large, and isn't given as a value. It has hardly been tested at this nucleus, and may be several times off.", "Spin–orbit coupling is left out, which can move the gradients at and beside Ce and Ir. In our tests it moved some heavy elements' by next to nothing, and Bi's in Bi₂Se₃ by over half.", "The gradients are those of the magnetic state, whose order, uneven filling of the orbitals or slight distortion can give a site a gradient or an asymmetry that the structure's symmetry forbids.", "The remaining notes are on the crystal's structure and ground state.", "r²SCAN leaves the 4f electron of trivalent Ce at the Fermi level, which can make an insulator a metal. A partly filled 4f shell has several states in r²SCAN, and a calculation can end in one that is up to 0.1 eV per atom above the lowest.", "r²SCAN can give a metal moments that are too large, or that the real one lacks, and can choose the wrong order."], "caution": "The crystal's structure or ground state is in some doubt; see the notes after the results.", "structure": {"origin_choice": 2, "cell": {"a": 6.041, "b": 9.397, "c": 10.608}, "sites": [["Ce", "8a", 0.125, 0.125, 0.125], ["Ir", "16g", 0.125, 0.125, 0.4947], ["B", "16f", 0.125, 0.4466, 0.125]], "relaxed_in": "r²SCAN", "starting_structure": "a measured one from the Crystallography Open Database"}, "values": {"sites": {"Ir": {"isomer_shift_mm_per_s": 1.05, "quadrupole_splitting_mm_per_s": 3.51, "Vzz_1e21_V_per_m2": 21.8, "asymmetry": 0.52, "Vzz_axis": "at 69° to its shortest bond (to B)", "contact_hyperfine_field_T": null}}}, "ground_state": {"method": "r²SCAN", "program": "dft", "energy_above_hull_meV_per_atom": 0, "magnetic_order": "ferromagnetic", "kind_of_order_is_decided_in_this_method": false}, "notes_on_the_results": {"notes": ["The parameters are for atoms at rest. Velocities are for the γ ray of 73 keV. The splitting has the sign of eQVzz, for the ground level's tabulated quadrupole moment Q of +751 mb (Stone, IAEA, INDC(NDS)-0833, 2021).", "At Ir the calculation gives a contact hyperfine field of −2.9 T, counted as positive along the crystal's net spin moment.", "By Löwdin's projections in the DFT code, Ir's d orbitals hold 7.81 electrons, and dxy + dx²−y² − (dxz + dyz)/2 − dz² is −0.28, with z along the axis of Vzz. These counts move charge from anions to cations, so they compare only between sites with like neighbours, and to about 0.03 electron. A positive imbalance makes Vzz more positive, but uneven p orbitals, which aren't counted, often outweigh it.", "The isomer shift is against Ir metal, from the density at the nucleus by a straight line that is fitted to the measured shifts of 7 sites. So few sites make the known error itself unsure, and five of them are complex ions, which we calculated in salts of our own choice.", "The remaining notes are on the crystal's structure and ground state.", "The magnetic order is undecided, since the lowest states are too close to rank with confidence."]}, "run_times": {"this_property": ["r²SCAN single point with electric field gradients (10 atoms, 2,880 k-points, spin-polarised): 89 s on 16 vCPUs (Intel Xeon).", "r²SCAN single point with electric field gradients on a coarser k-mesh as a check (10 atoms, 1,296 k-points, spin-polarised): 2.1 min on 16 vCPUs (Intel Xeon).", "r²SCAN single point (10 atoms, 576 k-points, spin-polarised): 79 s on 16 vCPUs (AMD EPYC).", "Together these used 79 vCPU-minutes."]}}